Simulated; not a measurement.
{"formula": "Ni2Pd3Cu4", "space_group": "C2/m", "property": "magnetic ground state among collinear orders", "method": {"name": "r²SCAN", "program": "dft", "known_error": "On metals of V to Ni other than oxides and halides in our tests, it told rightly whether a magnet has a net moment or is an antiferromagnet in 82 of 96, made strong magnets' net moments 14% too large on average, and gave moments to 13 of 22 that have no magnetic order. Its competing phases and elements may have used any of our builds. Put on one zero, their energies agreed within 0.13 meV per atom in nine of ten, but about one magnetic run in fifty ended in another state."}, "notes": ["The moments are spins alone, and a site's is that within a sphere whose radius is about 0.4 of its atom's shortest bond.", "A label such as Pd2 counts that element's sites, in the structure's order.", "Plain r²SCAN's moments in the antiferromagnetic metals that we tested were about right where the measured ones are large, but 1 to 2 μB too high where those are about 2 μB or less. Plain r²SCAN also gives moments, small or large, to many metals that have no magnetic order."], "caution": "Some of these results are doubtful; see the notes after them.", "structure": {"cell": {"a": 8.3, "b": 3.679, "c": 7.831, "beta": 109.27}, "sites": [["Ni", "4i", 0.3336, 0, 0.7799], ["Pd", "2a", 0, 0, 0], ["Pd", "4i", 0.331, 0, 0.4358], ["Cu", "4i", 0.004, 0, 0.6735], ["Cu", "4i", 0.3324, 0, 0.1067]], "relaxed_in": "r²SCAN", "starting_structure": "a calculated one from the Alexandria database"}, "values": {"magnetic_order": "antiferromagnetic", "kind_of_order_is_decided_in_this_method": true, "net_moment_μB_per_formula_unit": 0.0, "site_moments_μB": {"Ni": [0.75, -0.75], "Pd2": [0.11, -0.11]}, "list_of_orders": [{"order": "the ground state's order (spins opposed in all of the Ni–Ni pairs at 3.65 Å, none at 3.69 Å, none at 4.51 Å, 2/3 at 4.53 Å and all at 5.80 Å)", "energy_meV_per_magnetic_atom": -17.6}, {"order": "spins opposed in all of the Ni–Ni pairs at 3.65 Å, none at 3.69 Å, all at 4.51 Å, none at 4.53 Å and none at 5.80 Å", "energy_meV_per_magnetic_atom": -14.0}, {"order": "spins opposed in all of the Ni–Ni pairs at 3.65 Å, none at 3.69 Å, none at 4.51 Å, all at 4.53 Å and none at 5.80 Å", "energy_meV_per_magnetic_atom": -13.8}, {"order": "spins opposed in all of the Ni–Ni pairs at 3.65 Å, none at 3.69 Å, all at 4.51 Å, 1/3 at 4.53 Å and all at 5.80 Å", "energy_meV_per_magnetic_atom": -5.8}, {"order": "parallel spins", "energy_meV_per_magnetic_atom": 0}]}, "ground_state": {"method": "r²SCAN", "program": "dft", "energy_above_hull_meV_per_atom": 80}, "notes_on_the_results": {"notes": ["By their coarse meshes of k-points, the list's energies can be several meV off.", "Spins are opposed in all of the Ni–Ni pairs at 3.64 Å and in none at 3.68 Å. The spins form alternating (1 0 −2) layers, 1.9 Å apart.", "This is the lowest state found from 13 collinear starts. The list's distances and energies, per Ni, are from rougher runs with fewer k-points, on the structure relaxed from parallel spins. With the two compared states relaxed and with the full k-points, this state lies 19.6 meV per Ni below parallel spins. The list leaves out further states, from −4.1 up."]}}